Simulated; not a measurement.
{"formula": "K2NaNbSe4", "space_group": "I-42m", "property": "spin–orbit splittings at the band edges", "method": {"name": "r²SCAN with spin–orbit coupling", "program": "dft", "known_error": "In our tests on 11 semiconductors with no atom heavier than tellurium, r²SCAN's split-off energies were typically 5% under the measured ones (in Carrier and Wei, arXiv:cond-mat/0403409), while its gaps are usually too narrow, and its spin splittings have had only one test against measurement (Sakano et al., arXiv:1205.3005)."}, "notes": ["The bands, and so the gap, were made self-consistent with spin–orbit coupling, with no atom moved.", "Coordinates of k are in the reciprocal axes of the conventional cell.", "The remaining notes are on the crystal's structure and ground state.", "The gap in r²SCAN+rVV10 is typically 20 to 30% too narrow, by our tests."], "structure": {"cell": {"a": 7.996, "c": 7.262}, "sites": [["K", "4c", 0, 0.5, 0], ["Na", "2a", 0, 0, 0], ["Nb", "2b", 0, 0, 0.5], ["Se", "8i", 0.1721, 0.1721, 0.3029]], "relaxed_in": "r²SCAN+rVV10", "starting_structure": "a calculated one from the Alexandria database"}, "values": {"r²SCAN_gap_without_the_coupling_eV": 1.8, "r²SCAN_gap_with_the_coupling_eV": 1.74, "valence_top_at": "zone-boundary point k = (1, 0, 0)", "conduction_bottom_at": "zone-boundary point k = (1, 0, 0)", "valence_split_off_energy_eV": 0.2, "valence_spin_splitting_meV": 0, "valence_spin_splitting_coefficient_α_eV_Å": 0.06, "conduction_spin_splitting_meV": 0, "conduction_spin_splitting_coefficient_α_eV_Å": "under 0.05"}, "ground_state": {"method": "r²SCAN+rVV10", "program": "dft", "energy_above_hull_meV_per_atom": 17, "magnetic_order": "none"}, "notes_on_the_results": {"notes": ["Without the coupling, the valence edge at the zone-boundary point k = (1, 0, 0) has three levels within 159 meV. With it, the second pair of levels there lies 64 meV lower than the first, and the third 278 meV lower. That fits one threefold level which the crystal field has split, with a split-off energy of 196 meV, though the levels' orbitals weren't examined.", "Without the coupling, the conduction edge isn't a threefold level that lies clear of the other bands, so it gets no split-off energy.", "Spins at the valence edge: the band's two branches lie within 1 meV of each other. Near the zone-boundary point k = (1, 0, 0) they part by 2αk, with a linear coefficient α of 0.06 eV Å across [0 0 1] and next to nothing along it. The two branches carry next to no spin.", "Spins at the conduction edge: the band's two branches lie within 1 meV of each other. Near the zone-boundary point k = (1, 0, 0) they have no splitting that is linear in k, or one with a coefficient under 0.05 eV Å. The fit gives about 0.046, which is too small to be resolved here."]}, "run_times": {"this_property": ["r²SCAN single point, 2 runs (8 atoms): 5 s (45 k-points) and 14 s (192 k-points) on 4 vCPUs.", "r²SCAN single point with band energies, 2 runs (8 atoms, 45 k-points): 7 s (bands at 3 k-points) and 8 s (bands at 34 k-points) on 4 vCPUs.", "r²SCAN+SOC single point with band energies (8 atoms, 45 k-points, with a search for the band edges over many further k-points): 32 s on 16 vCPUs (Intel Xeon).", "Together these used 11 vCPU-minutes."]}}